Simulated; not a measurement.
{"formula": "Ag3Mg2F7", "space_group": "I4/mmm", "property": "orbital make-up of the electronic states", "method": {"name": "r²SCAN, with Löwdin's projections of the states", "program": "our DFT code", "known_error": "In our tests on 61 crystals, our DFT code and VASP agreed within 0.05 eV on a centre and 1 point on a share nine times in ten, but another choice of orbitals often changes a share by 10 to 60% of itself, and typically moves a centre by 0.1 eV, or by 0.3 for an early metal's d and 0.7 for a metal's p."}, "notes": ["Our DFT code projects the states on free atoms' orbitals, made orthogonal by Löwdin's method, and our own script averages over energy, so counts and shares are approximate.", "A shell's centre is the mean energy of the middle 80% of its filled states, over all its element's atoms, and its marks are the means around their 10% and 90% points. Its count includes its share of the bonds, so a formally empty shell has one too.", "What a shell has below the lowest energy that is counted, as in the 2s bands of N, O and F, is left out, so its count can be short.", "Energies are from the valence-band top, and states are counted down to −12 eV. A shell may have gaps between its marks, so its centre is a mean and needn't be a level. Weight in a distant band can pull a mark far out, and the centre too.", "The shares of the highest filled and the lowest empty state are means over any states that are degenerate with them. Those within 0.3 eV can differ, since a flatter band nearby can outweigh that state.", "The remaining notes are on the crystal's structure and ground state.", "r²SCAN puts Cu's and Ag's filled d levels too high, so such a compound's gap is typically 1 to 2 eV too narrow, and can close."], "caution": "Some of these results are doubtful; see the notes after them.", "values": {"filled_shells": {"Ag 4d": {"electrons_per_atom": 10.0, "centre_eV": -0.67, "lower_mark_eV": -2.2, "upper_mark_eV": -0.2}, "F 2p": {"electrons_per_atom": 5.8, "centre_eV": -3.5, "lower_mark_eV": -4.8, "upper_mark_eV": -1.8}}, "shares_within_0.3_eV_of_the_valence_band_top_percent": {"Ag 4d": 80, "F 2p": 19, "the rest": 1}, "shares_within_0.3_eV_of_the_conduction_band_bottom_percent": {"F 2p": 4, "Ag 4d": 2, "the rest": 94}, "shares_of_the_highest_filled_state_percent": {"Ag 4d": 78, "F 2p": 21, "the rest": 1}, "shares_of_the_lowest_empty_state_percent": {"F 2p": 2, "Ag 4d": 2, "the rest": 96}}, "structure": {"cell": {"a": 3.895, "c": 20.02}, "sites": [["Ag", "2a", 0, 0, 0], ["Ag", "4e", 0, 0, 0.189], ["Mg", "4e", 0, 0, 0.4015], ["F", "2b", 0, 0, 0.5], ["F", "4e", 0, 0, 0.3032], ["F", "8g", 0, 0.5, 0.097]], "relaxed_in": "r²SCAN", "starting_structure": "a calculated one from the Alexandria database"}, "ground_state": {"method": "r²SCAN", "program": "our DFT code", "energy_above_hull_meV_per_atom": 28, "magnetic_order": "none"}, "notes_on_the_results": {"notes": ["The rest of the states lies in shells that aren't named, such as most elements' outer s, or in no orbital, as between the atoms. At the conduction-band bottom it is so large that the named shells are a poor description. Most metals' empty p shells aren't projected on, so their neighbours' counts and shares take in part of that weight."]}, "run_times": {"this_property": ["Our DFT code, r²SCAN single point with density of states (12 atoms, 7×7×7 k-mesh, 15×15×15 k-mesh for the density of states): 18 s on 16 vCPUs (AMD EPYC)."]}}